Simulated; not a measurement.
{"formula": "Na2PtO3", "space_group": "C2/c", "property": "band gap", "method": {"name": "HSE06, without phonons or spin–orbit coupling, but for the values that name the coupling", "program": "dft", "known_error": "We have no test on such crystals, and in our tests on nine compounds of Pd, Pt or Ir without moments, none an oxide, fluoride or chloride, HSE06 missed the measured gap by 0.3 eV on average, either way."}, "notes": ["If this gap lies between the filled and the empty d levels of Pt, excitations within that shell can absorb light far below it.", "HSE06's band edges were sought on its k-mesh, at points where the ground state's bands lie at or near their edges, and where its own levels pointed to a narrower gap. So a place that symmetry doesn't fix is usually taken from those bands, and is only rough.", "The change that spin–orbit coupling makes to the gap is from HSE06 made self-consistent with it.", "Coordinates of k are in the reciprocal axes of the conventional cell.", "The remaining notes are on the crystal's structure and ground state.", "A real form can lie above another if it is made at high pressure or temperature. DFT can also misrank two forms, as r²SCAN puts rutile above anatase, and hcp Co above bcc."], "structure": {"cell": {"a": 5.432, "b": 9.411, "c": 10.655, "beta": 99.92}, "sites": [["Na", "4c", 0.25, 0.25, 0], ["Na", "4e", 0, 0.5848, 0.25], ["Na", "8f", 0.239, 0.4202, 0.4999], ["Pt", "4e", 0, 0.2506, 0.25], ["Pt", "4e", 0, 0.9176, 0.25], ["O", "8f", 0.1037, 0.0843, 0.1454], ["O", "8f", 0.1451, 0.2354, 0.6453], ["O", "8f", 0.1449, 0.4043, 0.1455]], "relaxed_in": "r²SCAN", "starting_structure": "a measured one from the Crystallography Open Database"}, "values": {"band_gap_eV": 3.21, "gap_type": "indirect", "valence_top_at": "zone-boundary point k = (0.5, 0.5, 0)", "conduction_bottom_at": "near k = (0.65, 0, −0.29)", "least_direct_gap_eV": 3.32, "least_direct_gap_at": "zone-boundary point k = (0.5, 0.5, 0)", "band_gap_with_spin_orbit_eV": 3.22, "least_direct_gap_with_spin_orbit_eV": 3.34}, "ground_state": {"method": "r²SCAN", "program": "dft", "energy_above_hull_meV_per_atom": 6, "band_gap_eV": 1.9, "band_gap_with_spin_orbit_eV": 1.88, "magnetic_order": "none"}, "notes_on_the_results": {"notes": ["The remaining notes are on the crystal's structure and ground state.", "The crystal lies 6 meV per atom above another structure of this formula, a measured one (COD 1539411) in space group Fddd."]}, "run_times": {"this_property": ["HSE06 single point with band energies, 2 runs (24 atoms): 19 s (18 k-points, bands at 2 k-points) and 61 s (45 k-points, bands at 7 k-points) on 16 vCPUs.", "HSE06+SOC single point with band energies (24 atoms, 18 k-points, bands at 2 k-points): 98 s on 32 vCPUs (AMD EPYC).", "Together these used 74 vCPU-minutes."]}}